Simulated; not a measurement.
{"formula": "Mn2SeBr2", "space_group": "R-3m", "property": "band gap", "method": {"name": "HSE06, without phonons or spin–orbit coupling", "program": "dft", "known_error": "We have no test on such magnets, and in our tests on 44 magnetic insulators of 3d metals HSE06 missed the measured gap by 0.7 eV on average."}, "notes": ["Excitations within a partly filled d shell can absorb light far below this gap.", "Coordinates of k are in the reciprocal axes of the conventional cell.", "The remaining notes are on the crystal's structure and ground state.", "r²SCAN+rVV10 can choose the wrong magnetic order, or give one to a crystal that really has none."], "structure": {"cell": {"a": 3.827, "c": 28.019}, "sites": [["Mn", "6c", 0, 0, 0.3891], ["Se", "3a", 0, 0, 0], ["Br", "6c", 0, 0, 0.2237]], "relaxed_in": "r²SCAN+rVV10", "starting_structure": "a calculated one from the Alexandria database"}, "values": {"band_gap_eV": 3.34, "gap_type": "indirect", "valence_top_at": "zone-boundary point k = (0, 0, 1.5)", "conduction_bottom_at": "zone-boundary point k = (0.5, 0, 0.5)", "least_direct_gap_eV": 3.87, "least_direct_gap_at": "zone-boundary point k = (0.5, 0, 0.5)"}, "ground_state": {"method": "r²SCAN+rVV10", "program": "dft", "energy_above_hull_meV_per_atom": 14, "band_gap_eV": 2.21, "magnetic_order": "antiferromagnetic"}, "run_times": {"this_property": ["HSE06 single point with band energies (5 atoms, 100 k-points, bands at 3 k-points, spin-polarised): 35 s on 16 vCPUs (Intel Xeon)."]}}